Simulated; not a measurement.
{"formula": "Au4Ge", "space_group": "P4/nbm", "property": "relaxed structure and formation energy", "method": {"name": "r²SCAN", "program": "dft", "known_error": "On alloys and other crystals with few anions or none in our tests, it missed measured formation enthalpies by 0.05 eV per atom and volumes by 1.5% on average. Its competing phases and elements may have used any of our builds. Put on one zero, their energies agreed within 0.13 meV per atom in nine of ten, but about one magnetic run in fifty ended in another state."}, "notes": ["A learned potential took the relaxation's first steps, and DFT finished it. No distortion of lower symmetry was looked for, except any that an order of spins or orbitals brings, so the crystal may be unstable against one.", "The values with spin–orbit coupling rest on a further run, with no atom moved. All the others leave it out.", "The hull is built from a list of measured and predicted phases of these elements, in the same method. Most of those were relaxed by a learned potential and then loosely by DFT, which in a few left the potential's cell as it was.", "In our tests the cohesive energies of 22 transition metals missed by 0.4 eV per atom on average, and a compound carries its elements' errors in proportion.", "The states at the Fermi level are averaged over about 0.1 eV.", "The formation energy is relative to fcc Au and diamond Ge.", "Our list of phases has no other structure of this formula, so none was compared."], "caution": "Some of these results are doubtful; see the notes after them.", "values": {"formation_energy_eV_per_atom": 0.084, "energy_above_hull_meV_per_atom": 84, "cohesive_energy_eV_per_atom": 3.43, "band_gap_eV": 0.0, "states_at_fermi_level_per_eV_per_atom": 0.22, "unenhanced_sommerfeld_coefficient_mJ_per_K2_per_mol_of_atoms": 0.52, "density_g_per_cm3": 15.33, "volume_Å3_per_atom": 18.64, "magnetic_order": "none", "formation_energy_with_spin_orbit_eV_per_atom": 0.085, "band_gap_with_spin_orbit_eV": 0.0, "states_at_fermi_level_with_spin_orbit_per_eV_per_atom": 0.23, "dimensions_of_bonding": 3, "is_polar": false, "nearest_neighbours_Å": {"Au–Ge": 2.67}, "neighbours": {"Au": "2 Ge at 2.67 Å and 8 Au at 2.75 to 3.23 Å", "Ge": "8 Au at 2.67 Å"}, "shortest_distances_of_other_pairs_Å": {"Ge–Ge": 3.96}, "lowest_mixture_of_other_formulas": [{"formula": "Au", "share_of_atoms": 0.8}, {"formula": "Ge", "share_of_atoms": 0.2}], "energy_above_that_mixture_meV_per_atom": 84}, "structure": {"origin_choice": 2, "cell": {"a": 5.595, "c": 5.957}, "sites": [["Au", "8m", 0.0764, 0.9236, 0.2833], ["Ge", "2a", 0.25, 0.25, 0]], "relaxed_in": "r²SCAN", "before_relaxation": {"source": "a calculated one from the Alexandria database", "space_group": "P4/nbm", "origin_choice": 2, "cell": {"a": 5.68, "c": 5.977}, "sites": [["Au", "8m", 0.0769, 0.9231, 0.2836], ["Ge", "2a", 0.25, 0.25, 0]]}}, "notes_on_the_results": {"notes": ["In a separate calculation of its elastic constants at 0 K, a strain lowered the structure's energy, so it came out mechanically unstable. These values are for it undistorted.", "No lower state came from starting with parallel spins.", "Its electrons could fill whole bands, but these overlap the next by at least 1.21 eV."]}, "run_times": {"relaxation_and_ground_state": ["The learned potential PET-MAD, first guess at the structure, which DFT may not use (10 atoms): 13 s on 4 vCPUs (AMD EPYC).", "r²SCAN single point, 5 runs (10 atoms): from 12 s (192 k-points, light settings) to 24 s (490 k-points) on 4 vCPUs (Intel Xeon), summing to 97 s.", "r²SCAN relaxation (10 atoms, 200 k-points, 5 steps): 28 s on 4 vCPUs (Intel Xeon).", "r²SCAN relaxation (10 atoms, 490 k-points, 6 steps): 7 s on 16 vCPUs (AMD EPYC).", "r²SCAN single point with band energies (10 atoms, 250 k-points, bands at 138 k-points): 6 s on 16 vCPUs (AMD EPYC).", "r²SCAN single point with density of states (10 atoms, 108 k-points, 864-point k-mesh for the density of states): 31 s on 4 vCPUs (Intel Xeon).", "r²SCAN+SOC single point with density of states (10 atoms, 108 k-points, 864-point k-mesh for the density of states): 39 s on 16 vCPUs (Intel Xeon).", "Together these used 25 vCPU-minutes."]}}